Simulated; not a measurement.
{"material": "amorphous SiO₂/largely crystalline HfO₂ with an oxide layer of 50% Nd and 50% W", "family": "dipole layers between amorphous silica and largely crystalline hafnia", "design": {"dopant": "W", "codopant": "Nd", "share": 50}, "added_cations_1e14_per_cm2": {"Nd": 3.63, "W": 3.63}, "method": "Learned potentials made this structure. NEP89 quenched the two films, and PET-MAD relaxed them, and then, with every mass set to 25 u, melted the middle of the stack at 5000 K, held it at 3200 K for 4.5 ps, cooled it to 1400 K in 9 ps and then to 100 K, and relaxed it. r²SCAN in our DFT code at 500 eV (PAW, Γ point, dipole correction) then relaxed it for up to 12 steps, towards 0.12 eV/Å. Atoms tagged 0 stayed where the potentials put them, and those tagged 2 moved as one body. The undoped stacks' and crystalline oxides' values were calculated beforehand in our DFT code, with the same PAW files. A threshold shift is the vacuum step of a blank, which is the same stack with a layer of HfO₂, less this stack's. The learned potential is poor for open 4f shells, so it melted La in place of Nd, and only the DFT relaxation tells the two apart. There Nd is trivalent, with its 4f electrons held in the core, so their levels are left out of the gap.", "check_against_measurements": "This method missed its check: for six elements, differences between mean shifts were 0.32 V off, where 0.25 was allowed and predicting no change gives 0.44. That supports a large change's direction, and not its size. The other quantities are unchecked. No measured shift was compared for Nd. No measured shift was compared for W.", "limits": "There is no silicon channel, gate metal or fixed charge, and the layer was put at the interface by hand. The potentials have no explicit long-range electrostatics. PET-MAD's energies favour large dipoles more than r²SCAN's do, so it probably exaggerates differences between layers. The slab's free faces can set its gap. The melt's height is fixed by an assumed volume for each oxide, which the added thickness mostly repeats.", "note": "This is one small glass. Its step scatters from glass to glass by 0.6 to 1.2 V, depending on the layer, so only the mean of many is a prediction. A state's shares are as our DFT code divides it among the atoms, and another division would give other shares.", "caution": "Some of these results are doubtful; see the notes after them.", "zero_of_the_shifts": "The blank only adds HfO₂ to HfO₂, which should shift nothing, yet its vacuum step lies 0.26 ± 0.05 V from that of the stack with no layer, for an unknown cause. So the zero of these shifts is unsure by about that much, and those from the blank were mostly more negative than the measured ones.", "threshold_shift_of_all_cells_V": {"mean": -0.322, "standard_error": 0.081, "cells": 128, "mean_from_the_stack_with_no_layer": -0.058}, "r2SCAN": {"vacuum_step_hafnia_less_silica_eV": -1.015, "slab_gap_eV": 3.824, "highest_filled_state_shares": {"O": 0.95, "Si": 0.01, "Hf": 0.03, "W": 0.01, "Nd": 0.01}, "lowest_empty_state_shares": {"O": 0.36, "Si": 0.0, "Hf": 0.04, "W": 0.56, "Nd": 0.04}, "threshold_shift_V": -0.675, "largest_force_left_eV_per_angstrom": 2.063, "dopants": {"Nd": {"effective_coordination_number": 5.58, "oxygen_bond_angstrom": 2.408, "share_of_its_oxygens_on_Si": 0.32, "share_of_its_oxygens_on_Hf": 0.36}, "W": {"effective_coordination_number": 4.11, "oxygen_bond_angstrom": 1.81, "share_of_its_oxygens_on_Si": 0.12, "share_of_its_oxygens_on_Hf": 0.29}}, "Si_O_Si_bridges": 45, "oxygens_on_one_Si": 6, "O_O_bonds": 0}, "structure_from_the_learned_potentials": {"cell_angstrom": [10.5, 10.5, 30.0], "elements": "O O O O O O O O O Si O O Si Si O Si Si Si O O O O O O O Si O O O O O Si O O O O O O O O O O Si Si Si O Si O O O Si O O O Si Si O O Si Si Si O Si O Si Si O O Si O Si Si O Hf O O O O O O O Hf Hf O O O Hf Hf O Hf O O O Hf Hf O Hf O O O Hf O O O O O O Hf O O O O Hf O O Hf O Hf Hf O O O O Hf O Hf O O O O O Hf O Hf Hf O Hf Hf O Hf O Hf O O W O O O Nd W O O O O W Nd O O O O O O O O W Nd Nd O O O", "tags": "10010001001010111010110111011000110111100011001000000010111011111011000022212112122111212112221111111212121121222111112212211211122222122122212211111111111111111111111111", "positions_angstrom": [[2.969, 2.082, 10.389], [7.977, 2.748, 6.859], [0.426, 9.484, 7.441], [7.299, 3.007, 12.278], [2.584, 2.646, 5.731], [4.185, 0.449, 6.192], [9.515, 9.741, 5.254], [0.321, 3.85, 11.214], [2.039, 4.202, 7.758], [7.746, 1.691, 8.054], [0.915, 9.014, 11.855], [6.371, 1.012, 7.598], [2.182, 1.028, 9.461], [0.568, 9.525, 5.815], [4.68, 9.674, 12.73], [5.252, 4.834, 9.548], [0.903, 5.38, 11.213], [9.56, 9.828, 8.229], [5.28, 0.012, 10.286], [1.297, 8.131, 5.317], [8.119, 6.227, 10.19], [4.236, 8.021, 10.247], [8.597, 4.931, 5.617], [8.827, 8.213, 11.864], [7.614, 2.086, 9.664], [0.399, 2.19, 11.41], [0.085, 3.268, 6.229], [6.462, 1.283, 14.677], [5.448, 5.736, 10.854], [8.351, 9.051, 7.473], [9.152, 0.88, 8.059], [5.559, 10.349, 6.85], [3.648, 4.035, 12.248], [1.658, 5.631, 12.638], [2.138, 6.81, 7.493], [0.697, 1.335, 10.008], [9.817, 9.153, 9.684], [4.752, 1.7, 12.252], [1.962, 5.475, 10.009], [9.245, 4.48, 8.201], [2.243, 1.184, 7.884], [7.773, 6.522, 7.568], [7.831, 6.951, 11.646], [5.483, 0.248, 11.878], [9.147, 3.828, 6.693], [1.614, 5.299, 5.434], [4.079, 2.811, 11.284], [8.038, 7.598, 5.232], [1.598, 0.23, 5.482], [6.657, 4.666, 8.828], [1.607, 3.85, 6.239], [4.051, 5.562, 8.751], [10.165, 6.702, 6.597], [6.602, 9.758, 5.711], [7.85, 1.806, 11.249], [1.216, 6.734, 6.158], [9.379, 1.697, 11.678], [6.387, 7.811, 11.819], [4.374, 9.453, 9.496], [2.69, 1.112, 6.314], [4.969, 7.163, 11.386], [0.032, 6.694, 10.884], [10.228, 8.321, 11.056], [2.845, 10.04, 9.649], [3.189, 5.366, 13.045], [8.066, 5.465, 8.749], [5.013, 3.349, 10.103], [7.093, 0.516, 11.892], [8.619, 6.443, 6.196], [5.19, 9.317, 8.082], [2.451, 5.576, 8.506], [8.099, 9.102, 5.862], [5.576, 4.001, 22.951], [4.107, 7.502, 24.338], [2.811, 2.255, 24.713], [4.375, 7.554, 19.041], [5.253, 9.251, 24.764], [6.968, 5.782, 21.139], [5.368, 5.568, 17.176], [8.106, 4.003, 22.761], [0.116, 7.717, 15.111], [6.693, 5.751, 23.242], [1.442, 2.254, 23.238], [9.768, 0.698, 18.943], [9.733, 3.803, 18.896], [1.301, 7.49, 19.308], [1.443, 9.253, 23.236], [0.644, 5.58, 19.09], [0.004, 2.251, 24.765], [3.175, 0.551, 20.667], [9.951, 6.197, 17.521], [2.812, 9.256, 24.711], [2.81, 5.757, 24.712], [4.106, 0.501, 24.341], [8.417, 4.053, 20.632], [4.208, 5.827, 20.877], [3.16, 4.0, 20.678], [9.804, 8.902, 17.54], [1.726, 2.25, 21.178], [6.981, 7.503, 19.137], [5.632, 9.217, 19.468], [2.856, 7.503, 22.754], [1.696, 9.336, 21.015], [5.251, 5.751, 24.764], [8.159, 6.157, 15.786], [8.061, 5.754, 24.718], [7.01, 2.233, 20.888], [5.726, 2.308, 19.285], [0.326, 4.004, 22.952], [6.977, 9.239, 21.134], [0.327, 7.504, 22.951], [0.005, 9.253, 24.764], [9.357, 7.503, 24.344], [9.503, 9.115, 20.433], [9.509, 2.267, 20.967], [5.603, 5.845, 19.409], [8.644, 2.803, 15.066], [0.629, 9.456, 19.105], [4.105, 4.001, 24.342], [8.107, 0.503, 22.759], [9.5, 5.87, 20.411], [8.063, 2.255, 24.719], [8.108, 7.502, 22.76], [0.487, 2.253, 19.575], [1.705, 5.686, 21.037], [6.694, 2.253, 23.244], [4.246, 2.279, 20.939], [1.764, 3.847, 19.178], [4.208, 9.236, 20.912], [2.856, 0.503, 22.755], [5.578, 0.503, 22.952], [9.359, 0.502, 24.342], [0.328, 0.503, 22.948], [1.442, 5.755, 23.238], [2.941, 7.525, 20.611], [5.253, 2.252, 24.768], [6.694, 9.253, 23.241], [8.425, 0.451, 20.576], [5.58, 7.502, 22.95], [9.356, 4.002, 24.345], [8.062, 9.255, 24.716], [8.27, 7.496, 20.681], [2.854, 4.003, 22.757], [0.004, 5.753, 24.766], [9.389, 7.577, 16.291], [3.644, 3.366, 16.686], [4.644, 0.56, 19.179], [6.265, 4.173, 14.817], [6.464, 6.955, 14.533], [3.723, 5.057, 16.493], [7.109, 4.32, 19.143], [7.94, 8.633, 15.632], [4.079, 6.731, 12.704], [1.784, 0.68, 19.152], [3.752, 9.037, 16.59], [8.116, 4.254, 17.071], [3.416, 5.173, 14.634], [6.774, 2.269, 17.505], [4.603, 4.011, 19.18], [4.02, 7.472, 15.792], [5.42, 9.479, 17.234], [2.353, 9.113, 17.673], [3.29, 10.14, 15.308], [1.36, 1.676, 12.583], [7.134, 2.805, 14.129], [2.372, 10.182, 13.037], [7.629, 0.262, 16.799], [7.168, 0.126, 19.048], [2.377, 5.678, 17.453], [7.755, 6.017, 12.941]]}, "structure_after_r2SCAN": {"cell_angstrom": [10.5, 10.5, 30.0], "elements": "O O O O O O O O O Si O O Si Si O Si Si Si O O O O O O O Si O O O O O Si O O O O O O O O O O Si Si Si O Si O O O Si O O O Si Si O O Si Si Si O Si O Si Si O O Si O Si Si O Hf O O O O O O O Hf Hf O O O Hf Hf O Hf O O O Hf Hf O Hf O O O Hf O O O O O O Hf O O O O Hf O O Hf O Hf Hf O O O O Hf O Hf O O O O O Hf O Hf Hf O Hf Hf O Hf O Hf O O W O O O Nd W O O O O W Nd O O O O O O O O W Nd Nd O O O", "tags": "10010001001010111010110111011000110111100011001000000010111011111011000022212112122111212112221111111212121121222111112212211211122222122122212211111111111111111111111111", "positions_angstrom": [[2.766, 2.616, 10.15], [7.977, 2.748, 6.859], [0.426, 9.484, 7.441], [7.31, 3.538, 11.923], [2.584, 2.646, 5.731], [4.185, 0.449, 6.192], [9.515, 9.741, 5.254], [0.247, 3.968, 11.119], [2.039, 4.202, 7.758], [7.746, 1.691, 8.054], [0.877, 9.118, 11.842], [6.371, 1.012, 7.598], [2.149, 1.259, 9.462], [0.568, 9.525, 5.815], [4.904, 9.811, 12.995], [5.256, 4.83, 9.547], [0.848, 5.478, 11.153], [9.56, 9.828, 8.229], [5.466, -0.113, 10.39], [1.297, 8.131, 5.317], [8.108, 6.264, 10.172], [4.108, 8.108, 10.164], [8.597, 4.931, 5.617], [8.778, 8.252, 11.846], [7.604, 2.141, 9.626], [0.326, 2.316, 11.356], [0.085, 3.268, 6.229], [6.819, 2.528, 14.364], [5.449, 5.787, 10.808], [8.351, 9.051, 7.473], [9.152, 0.88, 8.059], [5.559, 10.349, 6.85], [3.635, 4.184, 12.305], [1.564, 5.729, 12.593], [2.138, 6.81, 7.493], [0.629, 1.388, 9.992], [9.776, 9.204, 9.691], [4.323, 1.603, 12.052], [1.963, 5.562, 10.004], [9.245, 4.48, 8.201], [2.243, 1.184, 7.884], [7.773, 6.522, 7.568], [7.75, 7.03, 11.591], [5.491, 0.386, 11.945], [9.147, 3.828, 6.693], [1.614, 5.299, 5.434], [3.914, 2.975, 11.256], [8.038, 7.598, 5.232], [1.598, 0.23, 5.482], [6.657, 4.666, 8.828], [1.607, 3.85, 6.239], [4.051, 5.562, 8.751], [10.165, 6.702, 6.597], [6.602, 9.758, 5.711], [7.794, 2.14, 11.25], [1.216, 6.734, 6.158], [9.307, 1.89, 11.702], [6.314, 7.936, 11.645], [4.407, 9.568, 9.51], [2.69, 1.112, 6.314], [4.917, 7.219, 11.222], [0.011, 6.799, 10.809], [10.199, 8.404, 11.066], [2.985, 10.385, 9.866], [3.11, 5.57, 12.991], [8.066, 5.465, 8.749], [5.068, 3.376, 10.198], [6.975, 0.965, 12.027], [8.619, 6.443, 6.196], [5.19, 9.317, 8.082], [2.451, 5.576, 8.506], [8.099, 9.102, 5.862], [5.097, 5.16, 22.546], [3.627, 8.66, 23.934], [2.332, 3.413, 24.309], [3.918, 8.711, 18.613], [4.774, 10.41, 24.359], [6.473, 6.96, 20.744], [5.1, 6.586, 16.794], [7.626, 5.161, 22.356], [-0.348, 8.766, 14.762], [6.214, 6.91, 22.837], [0.963, 3.413, 22.834], [9.266, 1.836, 18.512], [9.189, 4.939, 18.522], [0.824, 8.605, 18.879], [0.964, 10.412, 22.832], [0.084, 6.726, 18.765], [-0.475, 3.41, 24.36], [2.696, 1.714, 20.253], [9.388, 7.381, 17.216], [2.332, 10.414, 24.306], [2.33, 6.916, 24.308], [3.627, 1.66, 23.936], [7.903, 5.15, 20.238], [3.729, 6.99, 20.475], [2.65, 5.183, 20.273], [9.322, 10.096, 17.095], [1.249, 3.377, 20.776], [6.544, 8.654, 18.735], [5.17, 10.378, 19.079], [2.377, 8.662, 22.349], [1.222, 10.478, 20.587], [4.772, 6.909, 24.359], [7.688, 7.309, 15.395], [7.581, 6.913, 24.313], [6.52, 3.358, 20.445], [5.232, 3.467, 18.785], [-0.153, 5.162, 22.547], [6.51, 10.39, 20.74], [-0.152, 8.662, 22.546], [-0.475, 10.412, 24.359], [8.878, 8.661, 23.939], [9.035, 10.242, 19.994], [9.033, 3.388, 20.589], [5.164, 7.038, 19.039], [8.721, 4.316, 14.904], [0.169, 10.59, 18.661], [3.626, 5.159, 23.937], [7.627, 1.661, 22.355], [8.999, 6.997, 20.071], [7.583, 3.413, 24.314], [7.628, 8.66, 22.355], [-0.023, 3.384, 19.182], [1.217, 6.862, 20.654], [6.214, 3.412, 22.839], [3.757, 3.495, 20.456], [1.21, 5.002, 18.843], [3.726, 10.381, 20.518], [2.377, 1.662, 22.35], [5.099, 1.662, 22.547], [8.88, 1.66, 23.938], [-0.152, 1.661, 22.543], [0.962, 6.913, 22.833], [2.465, 8.688, 20.194], [4.774, 3.41, 24.364], [6.215, 10.411, 22.836], [7.937, 1.584, 20.163], [5.101, 8.66, 22.546], [8.877, 5.161, 23.941], [7.583, 10.414, 24.312], [7.803, 8.652, 20.295], [2.374, 5.162, 22.353], [-0.476, 6.912, 24.362], [8.886, 8.704, 15.898], [3.518, 3.94, 16.636], [4.183, 1.695, 18.805], [6.048, 5.095, 14.59], [5.893, 8.031, 14.304], [3.507, 5.67, 16.445], [6.554, 5.439, 18.809], [7.454, 9.77, 15.231], [3.975, 6.928, 12.536], [1.297, 1.818, 18.744], [3.379, 10.099, 16.221], [7.588, 5.463, 16.739], [3.25, 5.678, 14.576], [6.429, 3.396, 17.166], [4.048, 5.27, 18.666], [3.692, 8.596, 15.298], [5.017, 10.617, 16.851], [1.967, 10.194, 17.299], [2.934, 11.263, 14.982], [1.386, 1.825, 12.446], [7.34, 4.121, 13.8], [2.365, 10.382, 12.864], [7.283, 1.334, 16.448], [6.701, 1.234, 18.649], [2.096, 6.46, 17.072], [7.537, 6.155, 12.894]]}, "notes_on_the_results": {"known_limit": "Where our DFT code holds a lanthanide's 4f shell in the core, it uses pslibrary's PAW files with an added f projector. That projector was set by agreement with VASP, so a repeat in VASP isn't wholly independent. "}, "run_times": ["melt and quench of 2 cells with the learned potential PET-MAD, 64 runs (170 atoms): 2,180 to 5,684 s each on 4 vCPUs (AMD EPYC, Intel Xeon).", "r²SCAN relaxation in our DFT code, 128 runs (170 atoms): 143 to 1,262 s each on 16 vCPUs (AMD EPYC, Intel Xeon).", "HSE06 single point in our DFT code, 4 runs (170 atoms): 430 to 771 s each on 16 vCPUs (AMD EPYC, Intel Xeon)."]}